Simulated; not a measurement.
{"formula": "Co2CrAl", "space_group": "P4/mmm", "property": "magnetocrystalline anisotropy and orbital moments", "method": {"name": "r²SCAN with spin–orbit coupling, in the projected form, by second variation, summed by tetrahedra", "program": "dft", "known_error": "On 20 ferromagnetic metals in our tests, given their measured structures and orders, it had the measured easy direction for 16 and the anisotropy constant within a factor of two for 10, but another order can reverse its sign. r²SCAN has no unique form for spins that can tilt. On 60 random magnets with small cells, in the DFT code but with smearing, older PAW data and coarser k-meshes, the spin–orbit part in its multicollinear form, which we trust less, differed from the projected form's by a median of 21%, and had the other sign for 6. In the projected form, second variation came within 10% of self-consistent runs for 56 of the 58 of those that had both."}, "notes": ["The anisotropy field is 2K/M, the magnetic hardness is √(K/μ₀M²), and the bound on the energy product is for a coercivity as large as that field.", "The anisotropy is for 0 K, and includes the dipolar energy. We haven't tested the orbital moments against measurements.", "The remaining notes are on the crystal's structure and ground state.", "r²SCAN puts the magnetic metals Cr, Fe and Co too low in energy beside many of their compounds, so one that has been made can seem unstable, most of all where that element is among its competing phases.", "r²SCAN can give a metal moments that are too large, or that the real one lacks, and can choose the wrong order."], "caution": "The crystal's structure or ground state is in some doubt; see the notes after the results.", "values": {"anisotropy_constant_MJ_per_m3": 0.43, "anisotropy_energy_meV_per_magnetic_atom": 0.041, "easy_axis": "c", "direction_is_clear_of_the_k_point_error": true, "anisotropy_field_T": 1.3, "magnetic_hardness_parameter": 0.9, "bound_on_the_energy_product_kJ_per_m3": 133, "spin_magnetisation_T": 0.82, "orbital_moments_μB": {"spins along c": {"Co": 0.026, "Cr": 0.003}, "spins along a": {"Co": 0.023, "Cr": -0.001}}}, "measured": ["Measured on Co2CrAl (Fm-3m): saturation moment per atom 0.388 μB (ground state).", "Measured on Co2CrAl (L2_1, Fm-3m): saturation moment per atom 0.375 μB (polycrystal, annealed 1200 K, 24 h).", "Measured on Co2CrAl (Fm-3m): saturation moment per atom 0.325 μB (low temperature compared to Tc, SQUID magnetometry)."], "structure": {"cell": {"a": 2.837, "c": 5.672}, "sites": [["Co", "2g", 0, 0, 0.241], ["Cr", "1c", 0.5, 0.5, 0], ["Al", "1d", 0.5, 0.5, 0.5]], "relaxed_in": "r²SCAN", "starting_structure": "a calculated one from the Alexandria database"}, "ground_state": {"method": "r²SCAN", "program": "dft", "energy_above_hull_meV_per_atom": 96, "magnetic_order": "ferromagnetic"}, "notes_on_the_results": {"notes": ["Spin–orbit coupling is added to the collinear state by second variation. In r²SCAN the spin moments within atomic spheres are Co 1.01, Cr 1.44, Al −0.06 μB. The magnetic atoms are taken to be those of Co and Cr.", "The easy axis is c. Spins at right angles to it, along a, cost 0.041 meV per magnetic atom more, so K = 0.43 MJ/m³, to within about 0.03 from the k-points and how they are summed.", "In meV per magnetic atom, the energy along a less that along c is made of +0.046 from spin–orbit coupling in second variation with smearing, +0.005 from removing the smearing and −0.009 from the dipolar fields between the atoms (without a sample's shape). Half the change in each element's spin–orbit energy is Co +0.051, Cr −0.006, Al +0.000. That splits what two elements cause together equally between them, and would add up to the first part if second order were exact.", "Orbital moments are means over a site's atoms, projected on orthogonalised (Löwdin) atomic orbitals, in second variation, and positive where parallel to the atom's spin.", "The dipolar part is summed over the spin density of the run without spin–orbit coupling. It leaves out each atom's field on itself, taking an atom to be all the points that lie nearest to it.", "In its projected form, r²SCAN sees the spin density only along the direction that is being tested, so a tilt of the spins away from that direction has no exchange field.", "The finest k-mesh has 9,464 points. The directions' energies are summed on it by tetrahedra, which have no smearing but converge more slowly with the k-mesh. The density, the spin and orbital moments and the elements' shares have a Gaussian smearing of 0.1 eV. The PAW data and the cutoff, of 561 eV, are the defaults of the DFT code.", "The remaining notes are on the crystal's structure and ground state.", "The crystal's relaxation moved far from the starting structure.", "Another structure of this formula, one from the Materials Project in space group Fm-3m, lies 22 meV per atom below the crystal."]}, "run_times": {"this_property": ["r²SCAN single point (4 atoms, 1,183 k-points, spin-polarised): 10 s on 4 vCPUs (Intel Xeon).", "NumPy and SciPy, dipolar sum over the spin density: 1 s on 4 vCPUs (Intel Xeon).", "r²SCAN single point with force-theorem magnetic anisotropy, continued from the converged state (4 atoms, 1,183 k-points, 9,464-point k-mesh for the non-self-consistent bands, spin-polarised): 73 s on 4 vCPUs (Intel Xeon).", "Together these used 5.6 vCPU-minutes."]}}